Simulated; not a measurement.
{"fragment": "SiH4", "formula": "SiH4", "covered_by": "Cl*, 8 in the cell, or 8.2 a nm²", "face": "CsCl-type RuSi(110)", "about": "Part of a network of reactions for the thermal atomic layer deposition of RuSi on itself. The slab was cut from the crystal at rev-vdW-DF2's lattice (a = 2.931 Å), and is 6.3 Å thick, with its lowest 50% of atoms held and Ru and Si outermost. In rev-vdW-DF2 it had the lowest surface energy of 8 endings of 5 low-index faces that aren't polar, each in its smallest cell, at chemical potentials midway between those of the film's equilibria with its two neighbouring solids. In rev-vdW-DF2's tests of this slab with Cl, CO and an adatom, a finer k-mesh than the energies' moved an energy of adsorption by up to 0.03 eV (1.5%), a wider cell (where the site was the same) by 0.02 eV (1.1%), and more held layers by 0.04 eV (2.2%), where the percentages are of those energies' mean size. The film is taken to be this form of the crystal, though it may grow in another, or be amorphous.", "method": "Plane-wave PAW DFT in our DFT code. rev-vdW-DF2 made the structures and vibrations, from starts that learned potentials proposed, and r²SCAN+rVV10, optB88-vdW and RPBE are single points on those structures. optB88-vdW is close kin to rev-vdW-DF2, so their agreement shows little. RPBE has no dispersion, so it binds large fragments too weakly, to the slab and to each other. A star marks what is adsorbed. Energies are electronic, with no zero-point energy unless they say so. PET-MAD ran with D3 dispersion. The slab is Ru32Si32, with its lowest 32 atoms held, in a cell of 0.97 nm² by 27.5 Å, with a dipole correction. Its k-mesh is 2×2 shifted for structures and 3×3 for energies, which are extrapolated from a Gaussian smearing of 0.2 eV. Each energy had a search for lower electronic states. rev-vdW-DF2's also tested for a magnet, and the other methods have spin only where it found one. In a bond or a structure the slab's atoms are marked (s) and the layer's (l), and z is from the slab's highest atom under the layer alone. Atoms count as bonded within 1.22 times the sum of their covalent radii plus 0.1 Å, and hollows of different stacking aren't told apart. Wavenumbers are with the slab held still, so by the reduced mass the stretch of a bond to one of its atoms is too low, by up to about half where that atom is much the lighter. The layer is held still too, so the stretch of a heavy atom's bond to one of its light atoms can be several times too low. The layer's copies are spectators, and whatever the equation names is added to them. Every structure has that same count, which stay whole on the slab but are arranged anew, and its energy is taken against the layer alone, as its own search arranged it, which needn't be the lowest way. What is added can squeeze the spectators into the rest of a small cell, which can cost more than on a wide face at this coverage. Only a metal atom that is added, bare or in a complex, may bond to spectators, and not if one of its ligands is their like. Any other bond to one counts as another species, and so as another step. Whether such a layer would form, or last at a process's temperature, isn't tested here.", "the_layer_alone_in_rev-vdW-DF2": {"copies_by_their_bonds": {"Cl to 1 Ru": 2, "Cl to 2 Ru and 1 Si": 2, "Cl to 1 Ru and 1 Si": 2, "Cl to 1 Si": 2}}, "known_errors": ["Against 9 binding energies of H, O and small molecules on Ru, Rh and Ir, derived from measurements, the mean absolute error was 0.33 eV (29% of the mean size) in rev-vdW-DF2, 0.49 (43%) in r²SCAN+rVV10, 0.33 (29%) in optB88-vdW and 0.29 (25%) in RPBE. In rev-vdW-DF2, all of them were too strong. RPBE's error is mostly that of NH₃ and two alkanes, which it binds too weakly or not at all. In rev-vdW-DF2, 7 differences between them of over 0.2 eV (0.61 on average) were 25% off, and 100% had the right sign. So rev-vdW-DF2 missed our pass mark (0.2 eV and 25%, with differences under 50% off and 85% right in sign). Trends between faces are barely tested. No measured case had a halogen, a precursor or a large ligand, or was on Mo or a compound.", "That check is of clean faces. Among spectators only two values were checked, water's binding among O on Ru and CO's barrier to burning among O on Rh (with 0.44 of a layer, against the measured 0.5), and the mean absolute error was 0.18 eV (20% of the mean size) in rev-vdW-DF2, 0.33 (37%) in r²SCAN+rVV10, 0.18 (21%) in optB88-vdW and 0.27 (30%) in RPBE. These are too few for a pass.", "A lower arrangement may exist. A fragment that is no step's reactant has seldom had such a start.", "Of 161 random states and tops on covered faces, a search twice as long from another seed found one lower by over 0.1 eV for 29 (18%), by 1.12 eV at most, and only a higher one for 25. It found one for 1 of the 2 that had none.", "In 14 random cases with no spin in the narrower cells, VASP's r²SCAN+rVV10 gave the saddles' heights over their two ends within 0.008 eV of this program's on average (1.0% of their mean size), and 0.04 eV at worst."], "search": "The learned potential PET-MAD relaxed 112 starts, and then 64 changes to the lowest. The starts brought the free molecule down onto the layer or into a hole in it, or took its poses from the clean face, so a lower form may lie behind a barrier. Another learned potential relaxed the lowest again. DFT relaxed 5 of the proposed structures.", "reaction": "SiH4(g) → SiH4*", "its_energy_eV": {"covered": {"rev-vdW-DF2": -0.71, "r²SCAN+rVV10": -0.63, "optB88-vdW": -0.81, "RPBE": 0.31, "range": "1.12 eV, 182% of their mean size (0.18 eV without RPBE)", "signs": "differ, but only by RPBE's"}, "clean": {"rev-vdW-DF2": -1.57, "r²SCAN+rVV10": -1.78, "optB88-vdW": -1.37, "RPBE": -0.94}}, "rise_from_the_clean_face_eV": {"rev-vdW-DF2": 0.85, "r²SCAN+rVV10": 1.15, "optB88-vdW": 0.56, "RPBE": 1.25, "range": "0.69 eV, 72% of their mean size (0.59 eV without RPBE)", "signs": "agree"}, "in_rev-vdW-DF2": {"bonded": "Si to 2 Ru; H to 1 Ru (×2)", "bonded_on_the_clean_face": "Si to 2 Ru; H to 1 Ru (×2)", "bonds_to_the_slab_Å": {"Si1–Ru(s)": [2.5, 2.52], "H4–Ru(s)": [1.67], "H5–Ru(s)": [1.7]}, "own_bonds_Å": {"Si1–H2": 1.48, "Si1–H3": 1.49, "Si1–H4": 1.75, "Si1–H5": 1.71}, "bader_charge_e": 0.18, "bader_charges_e": {"Si1": 2.17, "H2": -0.62, "H3": -0.61, "H4": -0.35, "H5": -0.41}, "work_function_eV": {"the_layer_alone": 6.13, "with_it": 5.83}, "wavenumbers_cm-1": "146 211 260 441 472 535 672 719 934 1010 1165 1690 1792 2185 2212", "to_the_nearest_spectators_Å": ["H5–Cl(l) 2.64", "H4–Cl(l) 2.79", "H2–Cl(l) 3.09"], "structure_Å": "Si1 0.00 0.00 1.38; H2 -1.09 0.70 2.11; H3 0.90 -0.64 2.38; H4 -0.71 -1.56 1.01; H5 0.94 1.37 1.00; Ru(s) -0.81 -1.27 -0.63; Ru(s) 1.09 0.98 -0.64; Cl(l) 3.13 2.72 1.61; Cl(l) -1.52 -4.16 1.62; Cl(l) -3.95 1.75 1.66"}, "doubts": ["Some of these results are doubtful; see the notes after them."], "notes_on_the_results": {"doubts": ["SiH4*, with the layer, moves an atom of the slab by about 0.82 Å, so it doesn't simply lie on the face as that was cut.", "In rev-vdW-DF2 1 of 2 starts of SiH4* on the clean face didn't stay as they were. The lowest of those became SiH3* + H*, 0.78 eV above the given state, which may be short-lived.", "On PET-MAD 7 of 32 starts of SiH4* on the clean face broke up, so it may split as it lands. Its state is only the lowest that stayed whole."]}, "run_times": ["a search for a fragment's layers with the learned potential PET-MAD (80 atoms): 1,948 s on 16 vCPUs (AMD EPYC).", "anneals by molecular dynamics, and relaxations with a learned potential, and not DFT (72 atoms): 99 s on one shared H100.", "relaxations with a learned potential, and not DFT, 2 runs (72 to 77 atoms): 1 to 2 s each on one shared H100.", "rev-vdW-DF2 relaxation of a slab in our DFT code, 10 runs (72 to 77 atoms): 52 to 144 s each on 16 vCPUs (AMD EPYC, Intel Xeon).", "rev-vdW-DF2 single point on a slab in our DFT code, with a search for lower electronic states, 6 runs (72 to 77 atoms): 17 to 305 s each on 16 vCPUs (AMD EPYC, Intel Xeon).", "a search for a fragment's poses with the learned potential PET-MAD (69 atoms): 266 s on 16 vCPUs (AMD EPYC).", "a search for a fragment's poses among spectators with the learned potential PET-MAD (77 atoms): 891 s on 16 vCPUs (AMD EPYC).", "r²SCAN+rVV10 single point on a slab in our DFT code, with a search for lower electronic states, 4 runs (72 to 77 atoms): 99 to 151 s each on 16 vCPUs (AMD EPYC, Intel Xeon).", "optB88-vdW single point on a slab in our DFT code, with a search for lower electronic states, 4 runs (72 to 77 atoms): 29 to 45 s each on 16 vCPUs (AMD EPYC).", "RPBE single point on a slab in our DFT code, with a search for lower electronic states, 4 runs (72 to 77 atoms): 19 to 35 s each on 16 vCPUs (AMD EPYC).", "rev-vdW-DF2 force constants of an adsorbate by finite differences in our DFT code (77 atoms): 411 s on 16 vCPUs (AMD EPYC).", "rev-vdW-DF2 relaxation with a molecule's height held in our DFT code, with the learned potential PET-MAD choosing the steps, 2 runs (77 atoms): 123 to 147 s each on 16 vCPUs (AMD EPYC)."]}